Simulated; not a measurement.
{"formula": "MgZnTeSe", "space_group": "R3m", "property": "band gap's change with temperature", "method": {"name": "the non-adiabatic theory of Allen, Heine and Cardona, with r²SCAN's electrons and harmonic phonons from displaced atoms in a supercell, and a learned potential's thermal expansion", "program": "VASP 6.6.1, with our DFT code for the Born charges, the electronic permittivity and the expansion's effect on the gap; UPET 0.3.1 for the learned potentials; phonopy 4.13.0 to test the phonons; and our own scripts for the force constants, the longest polar waves, Fröhlich's estimate and the expansion", "known_error": "In our tests on tetrahedral group IV, III–V and II–VI semiconductors, 12 slopes near 300 K were typically 12% off measurement, mostly too gentle, and 15 zero-point shifts 40% off (most against the values in Miglio et al., arXiv:2011.12765), mostly too large in size, but other crystals may err far more: in LiH the method missed nearly all of the gap's measured fall from 0 to 300 K."}, "notes": ["Each shift, and each change of the cell, is from the static crystal, whose atoms are at rest. A band edge's shift is positive upward in energy. The edges' wave vectors are the ground state's, and a real or warm crystal may order its valleys otherwise. Excitons, spin–orbit coupling and the phonons' anharmonicity are left out.", "The thermal expansion is by the quasi-harmonic approximation to first order, in the learned potential PET-OMAD, on a structure that the potential relaxed and DFT didn't. Its strains are put on the cell that is given, and DFT gives their effect on the gap.", "Such potentials' expansions are typically 10 to 20% off measurement, and sometimes far more, and they often err on which axis expands more.", "The phonons were calculated in one supercell, of 108 atoms and with one wave vector for its electrons, and interpolated to a mesh of 26×26×26, with a correction for longer polar waves.", "The interpolation has the atoms' dipoles but not their quadrupoles, which overstates the piezoelectric coupling to sound, and can steepen the gap's fall by a few hundredths of a meV/K.", "With Te, spin–orbit coupling can change an edge and its shift.", "The vibrations are calculated without rVV10, in the cell that was relaxed with it.", "Fröhlich's binding, αħω, is what the field of the polar phonons alone would give a carrier at its band edge, and is only for comparison. Its mass is the square of the mean of √m over directions and over the edge's bands, a polar phonon's energy from the edge.", "The gap at 300 K is the ground state's gap without spin–orbit coupling plus the shift, so it has that gap's error.", "The remaining notes are on the crystal's structure and ground state.", "The gap in r²SCAN+rVV10 is typically 20 to 30% too narrow, by our tests.", "With spin–orbit coupling a gap in r²SCAN+rVV10 is usually too narrow, so it needn't be nearer the real one than the gap without."], "structure": {"cell": {"a": 4.263, "c": 20.817}, "sites": [["Mg", "3a", 0, 0, 0], ["Zn", "3a", 0, 0, 0.4881], ["Te", "3a", 0, 0, 0.8654], ["Se", "3a", 0, 0, 0.37]], "relaxed_in": "r²SCAN+rVV10", "starting_structure": "a calculated one, made by putting other elements into a structure from the Materials Project or the Crystallography Open Database and relaxing it with the learned potential PET-OMat"}, "values": {"slope_at_300_K_meV_per_K": -0.62, "zero_point_shift_meV": -97, "shift_at_300_K_meV": -234, "change_from_0_to_300_K_meV": -137, "band_gap_at_300_K_in_r²SCAN+rVV10_eV": 1.94, "by_vibrations_at_a_fixed_lattice": {"slope_at_300_K_meV_per_K": -0.56, "zero_point_shift_meV": -78, "shift_at_300_K_meV": -208}, "by_thermal_expansion": {"slope_at_300_K_meV_per_K": -0.06, "zero_point_shift_meV": -19, "shift_at_300_K_meV": -26}, "valence_edge_at_a_fixed_lattice": {"at": "Γ", "slope_at_300_K_meV_per_K": 0.28, "zero_point_shift_meV": 44, "shift_at_300_K_meV": 107}, "conduction_edge_at_a_fixed_lattice": {"at": "Γ", "slope_at_300_K_meV_per_K": -0.28, "zero_point_shift_meV": -34, "shift_at_300_K_meV": -101}, "frohlich_coupling": {"hole": 0.84, "electron": 0.42}, "frohlich_binding_meV": {"hole": 28, "electron": 14}, "frohlich_mass_m_e": {"hole": 0.61, "electron": 0.16}, "mean_electronic_permittivity": 5.8, "mean_static_permittivity": 8.4, "mean_polar_phonon_meV": 33, "mean_phonon_meV": 20, "rms_displacement_along_one_axis_pm": {"Mg": {"0 K": 6.1, "300 K": 12.7}, "Zn": {"0 K": 5.0, "300 K": 12.8}, "Se": {"0 K": 4.6, "300 K": 11.6}, "Te": {"0 K": 4.0, "300 K": 11.2}}, "volume_change_in_a_learned_potential_percent": {"0 K": 0.45, "300 K": 0.7}, "axes_change_at_300_K_in_a_learned_potential_percent": {"a": 0.27, "c": 0.16}}, "ground_state": {"method": "r²SCAN+rVV10", "program": "our DFT code", "energy_above_hull_meV_per_atom": 38, "band_gap_eV": 2.17, "band_gap_with_spin_orbit_eV": 1.92, "magnetic_order": "none"}, "notes_on_the_results": {"notes": ["A second learned potential, PET-MAD, gives its own expansion, likewise of a structure that it relaxed, which moves the gap by −14 meV at 0 K and −13 meV at 300 K, with a slope of −0.033 meV/K.", "Halving that mesh moves the shifts at 0 and 300 K by 11 and 4 meV, and the slope by 0.03 meV/K.", "In VASP's runs for the vibrations, the gap between the wave vectors of the ground state's edges is 2.21 eV before any shift."]}, "run_times": {"this_property": ["Our DFT code, r²SCAN single point (4 atoms, 196 k-points): 5 s on 4 vCPUs (Intel Xeon).", "Our DFT code, r²SCAN DFPT permittivity and Born charges with their ground state (4 atoms, 196 k-points, further k-points of its own for the field's response): 57 s on 4 vCPUs (Intel Xeon Platinum 8488C).", "The learned potential PET-OMAD, relaxation, and quasi-harmonic phonons in supercells (4-atom unit cell): 31 s on 4 vCPUs (AMD EPYC).", "Our DFT code, r²SCAN+rVV10 single point, 7 runs (4 atoms, 392 k-points): 6 to 14 s each on 4 vCPUs (Intel Xeon), summing to 53 s.", "Our DFT code, r²SCAN+rVV10 single point with band energies, 7 runs (4 atoms, 108 k-points, bands at 39 k-points): 5 to 13 s each on 4 vCPUs (Intel Xeon), summing to 49 s.", "The learned potential PET-MAD, relaxation, and quasi-harmonic phonons in supercells (4-atom unit cell): 56 s on 4 vCPUs (AMD EPYC)."]}}